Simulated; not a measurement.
{"material": "amorphous Al₀.₇Hf₀.₃O₁.₂N₀.₃ on monolayer MoS₂", "family": "amorphous insulators on monolayer channels", "design": {"channel": "MoS2", "host": "Al", "guest": "Hf", "share": 0.3, "nitrogen": 0.2}, "what": "one periodic stack of amorphous Al₀.₇Hf₀.₃O₁.₂N₀.₃ and monolayer MoS₂, with two interfaces", "formula": "Al37Hf16Mo12H8N17O66S24", "method": "A stack is periodic, with one perfect trigonal prismatic sheet of 12 formula units between the two faces of a film of the insulator. The film was melted and quenched alone by the learned potential PET-MAD, with every mass set to 25 u, and four hydrogens on each face, which extra anions balance (two H₂O in an oxide). Restraints kept it within 21 Å, the anions apart, and each hydrogen on an anion near its face. That potential, with D3's dispersion, laid the sheet on the film and set the stack's height. Then r²SCAN+rVV10 relaxed its atoms for up to about eight steps at Γ, and r²SCAN at one other k-point lined up the sheet and the film's middle by the potentials at their atoms. The insulator's edges are medians over 6 cells of the glass alone, which PET-MAD quenched and r²SCAN relaxed. They are from PBE0 with 1/ε∞ of exact exchange, in one snapshot of PET-MAD's zero-point and 300 K vibrations. The sheet is cut from the 2H crystal, as r²SCAN+rVV10 relaxes that. Its edges are the free sheet's in HSE06, each moved as spin–orbit coupling moves r²SCAN's. The code is our DFT code, but for the crystal, the spin–orbit shifts and the glass's ε∞, which are VASP's.", "check_against_measurements": {"summary": "This method failed its check, against 20 barriers for holes by photoemission on MoS₂ and WS₂ of one or more layers. A change of insulator was 1.31 eV off (root mean square), where 0.5 was allowed and predicting no change gives 1.28. The values were 1.0 eV off, and the worst, one each of TiO₂ and ZnO, 2.5 eV. Three changes of channel on silica were 0.95 eV off, against 0.57. Six conduction edges by internal photoemission were from 0.4 eV too low to 1.4 eV too high. These figures are from before hydrogen was tethered to the anions in the melt. The channel's gap, which the barrier for electrons subtracts, is unchecked, as are the density, the permittivity and the bonds.", "properties": {}}, "caveats": ["The barriers rest on the dipoles of the film's faces, which the potential and the assumed amount of hydrogen set, and the standard errors leave that out. The potential feels no long-range field, and nothing keeps a film unpolarised. So a stack's barriers are for the film's middle, between faces whose own can differ by 2 eV. An insulator that is grown on a sheet may meet it quite differently, and its screening of the sheet's gap isn't included.", "A stack has a gap if r²SCAN gives it over 0.3 eV at its one k-point. The others are averaged in, and the mean is unsound if they are the majority.", "By our own rule, a cell is partly crystallised if its cations' strongest Bragg peak is over half a perfect crystal's. Glassy ones have 0.15 to 0.4 of it, and some lie between.", "The hybrid's gaps of these glasses can miss those of real films by about 2 eV either way. Silica's is 9.9 eV against a measured 8.9 (Afanas'ev and Stesmans, 2000).", "The quick quench leaves defects in some films, such as molecules of water, or silicon with under four anions."], "against_photoemission": "This very pair wasn't compared. In the check's Al₀.₇₁Hf₀.₂₉O₁.₆₅ on multilayer MoS₂, the barrier for holes is 0.25 eV below one group's measured value. Nitrogen moves the valence edge, and this design may miss by another amount.", "this_stack": {"electron_barrier_ev": 2.692, "hole_barrier_ev": 0.587, "r2scan_gap_at_one_k_point_ev": 1.326}, "mean_of_all_stacks": {"electron_barrier_ev": 2.07, "hole_barrier_ev": 1.207, "percent_with_a_gap": 100.0}, "partly_crystallised": false, "strongest_bragg_peak_of_the_cations": 0.183, "closest_pair_across_without_hydrogen": {"atoms": "S–O", "angstrom": 3.03}, "hydrogens_on_no_anion": 0, "oxygens_with_two_or_more_hydrogens": 0, "quench_ps": 14.1, "structure_from_learned_potential": {"lattice_angstrom": [[11.0, 0.0, 0.0], [-5.5, 9.526, 0.0], [0.0, 0.0, 26.043]], "sites_fractional": [["Mo", 0.1746, 0.6737, 0.0637], ["S", 0.844, 0.3421, 0.0038], ["S", 0.842, 0.3424, 0.1235], ["Mo", 0.3407, 0.0071, 0.0629], ["S", 0.0094, 0.6739, 0.0033], ["S", 0.0085, 0.6753, 0.123], ["Mo", 0.1757, 0.1751, 0.0634], ["S", 0.8425, 0.842, 0.0033], ["S", 0.8444, 0.8423, 0.1207], ["Mo", 0.3407, 0.507, 0.0644], ["S", 0.0095, 0.1763, 0.0038], ["S", 0.0088, 0.1743, 0.1235], ["Mo", 0.5086, 0.8413, 0.0637], ["S", 0.1753, 0.5073, 0.0045], ["S", 0.1747, 0.5082, 0.1242], ["Mo", 0.5089, 0.3443, 0.0627], ["S", 0.176, 0.009, 0.003], ["S", 0.1754, 0.0082, 0.1228], ["Mo", 0.6756, 0.6739, 0.0631], ["S", 0.3413, 0.3426, 0.0038], ["S", 0.3426, 0.3414, 0.1234], ["Mo", 0.8428, 0.0095, 0.0629], ["S", 0.5069, 0.6726, 0.0051], ["S", 0.5098, 0.6752, 0.1236], ["Mo", 0.6773, 0.1753, 0.0631], ["S", 0.3416, 0.8399, 0.0037], ["S", 0.341, 0.8411, 0.1231], ["Mo", 0.8425, 0.5085, 0.0633], ["S", 0.5092, 0.1754, 0.0035], ["S", 0.5093, 0.1781, 0.1208], ["Mo", 0.0106, 0.8415, 0.0625], ["S", 0.6764, 0.5088, 0.0031], ["S", 0.6762, 0.5088, 0.1229], ["Mo", 0.0093, 0.3415, 0.0642], ["S", 0.6752, 0.0076, 0.0035], ["S", 0.6763, 0.0086, 0.1231], ["N", 0.003, 0.4258, 0.4065], ["N", 0.9588, 0.5453, 0.7231], ["O", 0.6455, 0.4704, 0.7964], ["O", 0.7904, 0.1775, 0.4696], ["O", 0.2638, 0.9001, 0.7811], ["O", 0.8063, 0.4287, 0.3386], ["O", 0.231, 0.5445, 0.3429], ["Al", 0.19, 0.1523, 0.4103], ["Al", 0.5983, 0.6232, 0.5435], ["O", 0.773, 0.8335, 0.3283], ["Al", 0.5068, 0.3331, 0.2709], ["O", 0.2808, 0.7051, 0.5068], ["Al", 0.0861, 0.4916, 0.7311], ["Hf", 0.0196, 0.6701, 0.6585], ["Al", 0.3928, 0.8613, 0.6401], ["O", 0.5467, 0.8059, 0.8932], ["N", 0.7706, 0.7067, 0.5134], ["O", 0.8224, 0.0024, 0.5214], ["O", 0.5029, 0.4318, 0.5476], ["O", 0.8214, 0.8231, 0.7264], ["Al", 0.1628, 0.4311, 0.4005], ["O", 0.1894, 0.4784, 0.6808], ["Al", 0.1629, 0.0441, 0.5111], ["O", 0.3083, 0.5264, 0.4412], ["O", 0.2337, 0.6043, 0.7693], ["O", 0.4548, 0.3503, 0.3354], ["Al", 0.9904, 0.5111, 0.3504], ["O", 0.4831, 0.0391, 0.2209], ["Al", 0.9244, 0.0213, 0.5791], ["O", 0.0034, 0.1094, 0.2844], ["N", 0.7219, 0.1338, 0.5809], ["Hf", 0.5357, 0.1149, 0.5711], ["Al", 0.9717, 0.9578, 0.6929], ["Al", 0.8928, 0.8991, 0.4812], ["Hf", 0.7675, 0.0948, 0.6537], ["Hf", 0.7476, 0.4204, 0.738], ["O", 0.9083, 0.6325, 0.26], ["N", 0.1021, 0.1322, 0.7162], ["Al", 0.9857, 0.1969, 0.7328], ["Hf", 0.1988, 0.2227, 0.3019], ["Hf", 0.6342, 0.4454, 0.6232], ["O", 0.7596, 0.9004, 0.4326], ["O", 0.5589, 0.689, 0.705], ["O", 0.2841, 0.2114, 0.5336], ["O", 0.5773, 0.8775, 0.2565], ["O", 0.7641, 0.1565, 0.2593], ["O", 0.6392, 0.507, 0.704], ["Hf", 0.3304, 0.7629, 0.3401], ["Al", 0.5567, 0.546, 0.7565], ["O", 0.4912, 0.6779, 0.5148], ["O", 0.3555, 0.9217, 0.5803], ["Al", 0.4456, 0.3056, 0.4918], ["O", 0.768, 0.4334, 0.4407], ["Hf", 0.8027, 0.9878, 0.2773], ["O", 0.401, 0.9569, 0.3067], ["O", 0.3595, 0.1287, 0.7091], ["O", 0.9504, 0.2632, 0.6742], ["O", 0.5934, 0.6295, 0.6123], ["N", 0.0096, 0.9368, 0.5489], ["O", 0.2309, 0.9334, 0.4892], ["Hf", 0.1161, 0.8508, 0.3936], ["Hf", 0.4355, 0.0415, 0.4452], ["N", 0.8327, 0.9463, 0.6401], ["N", 0.3356, 0.185, 0.2511], ["Al", 0.9109, 0.7476, 0.5665], ["O", 0.7519, 0.4487, 0.5649], ["Al", 0.2139, 0.8053, 0.5354], ["Hf", 0.7608, 0.66, 0.2874], ["Al", 0.5392, 0.1776, 0.6878], ["Hf", 0.7482, 0.6005, 0.4448], ["Al", 0.6666, 0.8595, 0.373], ["N", 0.2709, 0.8065, 0.6919], ["O", 0.8006, 0.0658, 0.7344], ["Al", 0.0904, 0.7215, 0.268], ["Al", 0.7077, 0.9958, 0.4724], ["N", 0.094, 0.7068, 0.3418], ["Hf", 0.437, 0.5008, 0.3865], ["Hf", 0.3885, 0.5517, 0.6584], ["Al", 0.3276, 0.01, 0.254], ["O", 0.306, 0.8583, 0.4051], ["O", 0.612, 0.2574, 0.2884], ["O", 0.0767, 0.8783, 0.6843], ["Al", 0.9317, 0.503, 0.5628], ["O", 0.6249, 0.2186, 0.7484], ["O", 0.9377, 0.7819, 0.4323], ["N", 0.8416, 0.6719, 0.6339], ["O", 0.3408, 0.1703, 0.4408], ["Al", 0.291, 0.2511, 0.705], ["O", 0.4073, 0.7244, 0.6135], ["Al", 0.2385, 0.9473, 0.7154], ["Al", 0.7264, 0.7398, 0.6639], ["O", 0.0699, 0.3479, 0.7721], ["Al", 0.1725, 0.4963, 0.2773], ["Al", 0.3283, 0.7836, 0.7575], ["O", 0.6779, 0.0028, 0.3368], ["Al", 0.339, 0.6293, 0.5545], ["O", 0.5207, 0.1904, 0.5037], ["Al", 0.8673, 0.2065, 0.5361], ["O", 0.9985, 0.2104, 0.5802], ["O", 0.3343, 0.5275, 0.848], ["N", 0.2178, 0.308, 0.3776], ["N", 0.5298, 0.4473, 0.4415], ["O", 0.792, 0.9537, 0.8329], ["O", 0.4962, 0.219, 0.6203], ["Al", 0.4143, 0.7156, 0.4582], ["O", 0.6027, 0.5068, 0.2531], ["Al", 0.2517, 0.4573, 0.7918], ["O", 0.801, 0.8233, 0.2352], ["O", 0.1622, 0.03, 0.36], ["Al", 0.5799, 0.04, 0.2811], ["O", 0.3638, 0.4176, 0.7502], ["O", 0.709, 0.3383, 0.666], ["N", 0.3788, 0.3617, 0.6483], ["Hf", 0.6197, 0.3502, 0.3743], ["Al", 0.3287, 0.3448, 0.5802], ["Al", 0.4733, 0.6956, 0.8414], ["O", 0.2279, 0.6732, 0.2625], ["O", 0.9441, 0.3901, 0.5182], ["O", 0.9902, 0.4252, 0.2876], ["O", 0.0635, 0.0541, 0.4574], ["Al", 0.8752, 0.3585, 0.4544], ["O", 0.5981, 0.6739, 0.8048], ["O", 0.1613, 0.8841, 0.2415], ["Al", 0.8021, 0.3205, 0.2848], ["N", 0.0449, 0.6957, 0.5637], ["O", 0.6859, 0.5854, 0.3655], ["O", 0.2343, 0.3859, 0.262], ["O", 0.4855, 0.8259, 0.7898], ["O", 0.525, 0.9229, 0.4698], ["Hf", 0.6947, 0.873, 0.7697], ["N", 0.2537, 0.4588, 0.5836], ["O", 0.5669, 0.1599, 0.3938], ["N", 0.4828, 0.7277, 0.3856], ["Al", 0.0819, 0.377, 0.6238], ["O", 0.5459, 0.0222, 0.6624], ["O", 0.0058, 0.4862, 0.6196], ["H", 0.8318, 0.8231, 0.2003], ["H", 0.538, 0.845, 0.2229], ["H", 0.5243, 0.1054, 0.1931], ["H", 0.3031, 0.1911, 0.2149], ["H", 0.7427, 0.92, 0.8653], ["H", 0.529, 0.7652, 0.9269], ["H", 0.3096, 0.9668, 0.8082], ["H", 0.6707, 0.513, 0.8297]]}, "structure_after_r2scan": {"lattice_angstrom": [[11.0, 0.0, 0.0], [-5.5, 9.526, 0.0], [0.0, 0.0, 26.043]], "sites_fractional": [["Mo", 0.2795, 0.6966, 0.0656], ["S", 0.9472, 0.364, 0.0057], ["S", 0.947, 0.3642, 0.126], ["Mo", 0.4467, 0.0306, 0.0654], ["S", 0.1131, 0.6965, 0.0055], ["S", 0.1127, 0.6968, 0.1257], ["Mo", 0.2798, 0.1972, 0.0653], ["S", 0.9465, 0.8639, 0.0057], ["S", 0.9477, 0.8637, 0.1253], ["Mo", 0.4459, 0.5302, 0.0658], ["S", 0.1127, 0.1973, 0.0057], ["S", 0.1137, 0.1972, 0.1258], ["Mo", 0.6131, 0.8637, 0.0657], ["S", 0.2796, 0.5303, 0.0056], ["S", 0.2798, 0.5307, 0.126], ["Mo", 0.6135, 0.3653, 0.0651], ["S", 0.28, 0.0303, 0.0053], ["S", 0.2794, 0.0302, 0.1248], ["Mo", 0.7799, 0.6971, 0.0658], ["S", 0.4461, 0.3643, 0.0054], ["S", 0.4465, 0.3637, 0.1255], ["Mo", 0.9466, 0.0305, 0.0658], ["S", 0.6131, 0.6967, 0.0061], ["S", 0.6124, 0.6965, 0.1257], ["Mo", 0.7812, 0.1974, 0.0656], ["S", 0.4462, 0.8638, 0.0058], ["S", 0.4461, 0.863, 0.1252], ["Mo", 0.9463, 0.5303, 0.0657], ["S", 0.6142, 0.1977, 0.0055], ["S", 0.6153, 0.2, 0.1242], ["Mo", 0.1133, 0.8633, 0.0654], ["S", 0.7805, 0.5315, 0.0055], ["S", 0.7795, 0.5305, 0.1258], ["Mo", 0.1135, 0.3641, 0.0659], ["S", 0.7801, 0.0302, 0.0057], ["S", 0.7799, 0.0302, 0.126], ["N", 0.9777, 0.4227, 0.4059], ["N", 0.9293, 0.5394, 0.723], ["O", 0.6033, 0.4506, 0.7955], ["O", 0.764, 0.1735, 0.4689], ["O", 0.2334, 0.8922, 0.781], ["O", 0.7779, 0.4245, 0.3388], ["O", 0.2087, 0.5418, 0.3429], ["Al", 0.1666, 0.1487, 0.4096], ["Al", 0.5711, 0.6181, 0.5434], ["O", 0.7435, 0.8299, 0.3258], ["Al", 0.4831, 0.3289, 0.2708], ["O", 0.2545, 0.7002, 0.5058], ["Al", 0.0566, 0.484, 0.7303], ["Hf", 0.9907, 0.6625, 0.6583], ["Al", 0.3626, 0.8536, 0.6395], ["O", 0.5181, 0.7829, 0.896], ["N", 0.7428, 0.7019, 0.5125], ["O", 0.7984, 0.9987, 0.5203], ["O", 0.4758, 0.4267, 0.5464], ["O", 0.7946, 0.8166, 0.726], ["Al", 0.1374, 0.4272, 0.4001], ["O", 0.162, 0.4724, 0.6804], ["Al", 0.1367, 0.0377, 0.5101], ["O", 0.2846, 0.523, 0.4402], ["O", 0.2034, 0.5962, 0.7694], ["O", 0.4287, 0.3454, 0.3347], ["Al", 0.9618, 0.51, 0.3511], ["O", 0.4595, 0.0382, 0.2193], ["Al", 0.8988, 0.0159, 0.5785], ["O", 0.9805, 0.1026, 0.2831], ["N", 0.6971, 0.1298, 0.5807], ["Hf", 0.5086, 0.1058, 0.5711], ["Al", 0.9442, 0.9504, 0.6918], ["Al", 0.8673, 0.8943, 0.4806], ["Hf", 0.7397, 0.0859, 0.6531], ["Hf", 0.718, 0.4135, 0.7379], ["O", 0.8846, 0.6327, 0.2601], ["N", 0.074, 0.1248, 0.7153], ["Al", 0.9576, 0.19, 0.7317], ["Hf", 0.1753, 0.2188, 0.3016], ["Hf", 0.6068, 0.4397, 0.6221], ["O", 0.7359, 0.8982, 0.4311], ["O", 0.5303, 0.6864, 0.7051], ["O", 0.2573, 0.2063, 0.5316], ["O", 0.5576, 0.878, 0.2522], ["O", 0.7424, 0.1558, 0.2581], ["O", 0.6168, 0.5104, 0.7035], ["Hf", 0.3058, 0.7596, 0.3401], ["Al", 0.5266, 0.5373, 0.756], ["O", 0.4644, 0.6727, 0.5145], ["O", 0.3249, 0.9138, 0.5797], ["Al", 0.4205, 0.3002, 0.4913], ["O", 0.743, 0.4311, 0.4403], ["Hf", 0.7796, 0.9857, 0.2748], ["O", 0.3767, 0.9515, 0.3047], ["O", 0.3324, 0.1216, 0.7082], ["O", 0.9224, 0.2566, 0.6733], ["O", 0.5656, 0.623, 0.6122], ["N", 0.9829, 0.9304, 0.5476], ["O", 0.2031, 0.9262, 0.4871], ["Hf", 0.0933, 0.8502, 0.3944], ["Hf", 0.4125, 0.0378, 0.4452], ["N", 0.8066, 0.9399, 0.6394], ["N", 0.3122, 0.1819, 0.2502], ["Al", 0.8835, 0.7417, 0.5659], ["O", 0.7231, 0.4395, 0.5641], ["Al", 0.1856, 0.7989, 0.5343], ["Hf", 0.7349, 0.6572, 0.2867], ["Al", 0.5114, 0.1703, 0.6867], ["Hf", 0.7222, 0.5979, 0.4441], ["Al", 0.6422, 0.859, 0.3718], ["N", 0.2441, 0.8, 0.6925], ["O", 0.773, 0.0576, 0.7336], ["Al", 0.0666, 0.72, 0.2684], ["Al", 0.6835, 0.9923, 0.4717], ["N", 0.0694, 0.706, 0.3421], ["Hf", 0.4114, 0.4974, 0.3854], ["Hf", 0.3614, 0.5456, 0.6581], ["Al", 0.3033, 0.0064, 0.2527], ["O", 0.2846, 0.8578, 0.4037], ["O", 0.5861, 0.2499, 0.288], ["O", 0.0496, 0.8715, 0.6831], ["Al", 0.9032, 0.4959, 0.5623], ["O", 0.5995, 0.2101, 0.7471], ["O", 0.9122, 0.777, 0.4315], ["N", 0.8141, 0.6652, 0.6327], ["O", 0.3182, 0.1658, 0.439], ["Al", 0.2624, 0.243, 0.7033], ["O", 0.3779, 0.7171, 0.6132], ["Al", 0.2099, 0.9403, 0.7154], ["Al", 0.6979, 0.7282, 0.6647], ["O", 0.0403, 0.3399, 0.7715], ["Al", 0.1463, 0.4925, 0.2782], ["Al", 0.299, 0.7758, 0.7582], ["O", 0.6528, 0.0007, 0.3345], ["Al", 0.3109, 0.6233, 0.5539], ["O", 0.494, 0.1843, 0.504], ["Al", 0.8423, 0.2021, 0.5357], ["O", 0.9733, 0.2049, 0.5796], ["O", 0.3059, 0.5164, 0.8473], ["N", 0.1927, 0.3043, 0.3769], ["N", 0.5039, 0.4399, 0.4395], ["O", 0.7594, 0.9447, 0.8322], ["O", 0.4687, 0.2108, 0.6191], ["Al", 0.3895, 0.712, 0.4582], ["O", 0.5787, 0.5024, 0.2523], ["Al", 0.2222, 0.4492, 0.7908], ["O", 0.7872, 0.8249, 0.2318], ["O", 0.1397, 0.0268, 0.3585], ["Al", 0.5571, 0.0383, 0.2799], ["O", 0.3347, 0.412, 0.7483], ["O", 0.6786, 0.3351, 0.6662], ["N", 0.3526, 0.3547, 0.6471], ["Hf", 0.5913, 0.3448, 0.3755], ["Al", 0.3014, 0.3378, 0.5793], ["Al", 0.4459, 0.6847, 0.8409], ["O", 0.2019, 0.6694, 0.2627], ["O", 0.9192, 0.3851, 0.5178], ["O", 0.9642, 0.4241, 0.2884], ["O", 0.0391, 0.0483, 0.4559], ["Al", 0.8497, 0.355, 0.4542], ["O", 0.5717, 0.6654, 0.8043], ["O", 0.1365, 0.8809, 0.2397], ["Al", 0.7766, 0.316, 0.2859], ["N", 0.0157, 0.6879, 0.5615], ["O", 0.6599, 0.5833, 0.3642], ["O", 0.2065, 0.3811, 0.262], ["O", 0.4552, 0.8155, 0.7913], ["O", 0.5005, 0.9187, 0.4703], ["Hf", 0.665, 0.8642, 0.7682], ["N", 0.2279, 0.4531, 0.5833], ["O", 0.544, 0.1554, 0.3936], ["N", 0.4586, 0.7269, 0.3852], ["Al", 0.0555, 0.3717, 0.6231], ["O", 0.5182, 0.0153, 0.6602], ["O", 0.9784, 0.4806, 0.6193], ["H", 0.868, 0.8428, 0.2112], ["H", 0.5156, 0.8489, 0.2188], ["H", 0.5096, 0.1117, 0.1945], ["H", 0.2758, 0.1873, 0.2147], ["H", 0.7129, 0.9064, 0.8647], ["H", 0.515, 0.7312, 0.9261], ["H", 0.2729, 0.9568, 0.8092], ["H", 0.6184, 0.4798, 0.8307]]}, "definitions": "The barrier for holes is the channel's valence edge less the insulator's, and that for electrons is the insulator's conduction edge less the channel's. By our own rule, the glass's valence edge passes over one filled level for every 20 anions, which in oxides usually puts it 0.2 to 0.7 eV under the highest, and with nitrogen can put it further. Its conduction edge passes over up to as many empty levels that are spread over fewer than ten atoms.", "run_times": ["r²SCAN and HSE06 on the channel in our DFT code, 2 runs (3 to 12 atoms): 8 to 30 s each on 16 vCPUs (AMD EPYC, Intel Xeon).", "melt, quench and vibrations of the glass with PET-MAD, 6 runs (115 atoms): 2,195 to 2,621 s each on 4 vCPUs (AMD EPYC).", "r²SCAN relaxation of the glass in our DFT code, 6 runs (115 atoms): 187 to 512 s each on 16 vCPUs (AMD EPYC, Intel Xeon).", "levels of the glass in our DFT code, once with HSE06 and twice with dielectric-dependent PBE0, 6 runs (115 atoms): 289 to 539 s each on 16 vCPUs (AMD EPYC).", "melt and quench of the film with PET-MAD, 16 runs (144 atoms): 1,880 to 2,794 s each on 4 vCPUs (AMD EPYC).", "relaxation of the sheet on the film with PET-MAD and D3, 16 runs (180 atoms): 492 to 664 s each on 4 vCPUs (AMD EPYC).", "r²SCAN+rVV10 relaxation of the stack in our DFT code, 16 runs (180 atoms): 69 to 248 s each on 16 vCPUs (AMD EPYC, Intel Xeon)."]}